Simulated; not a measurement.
{"formula": "LaNi2Zn2", "space_group": "I4/mmm", "property": "Bader charges", "method": {"name": "r²SCAN, with Bader's analysis of the density", "program": "our DFT code", "known_error": "In our tests on over 100 crystals, our DFT code's and VASP's mean charges of an element differed by 0.01 e in the median, and by about 0.3 e at most, in perchlorates, where our DFT code's match a calculation with all the electrons."}, "notes": ["A Bader charge is not an oxidation state: in a salt it's usually smaller, and in an alloy it also counts how the atoms share the space.", "Our own script averages the atoms' charges, and gives any maximum of the density on a bond between two like atoms of a non-metal or metalloid to those atoms.", "Electrons between the atoms, as in an electride, count as an atom's unless the density has a maximum there."], "values": {"mean_charges_e": {"La": 1.45, "Ni": -0.68, "Zn": -0.05}, "mean_basin_volumes_Å3": {"La": 21.1, "Ni": 16.5, "Zn": 15.3}}, "structure": {"cell": {"a": 3.98, "c": 10.692}, "sites": [["La", "2a", 0, 0, 0], ["Ni", "4e", 0, 0, 0.3876], ["Zn", "4d", 0, 0.5, 0.25]], "relaxed_in": "r²SCAN", "starting_structure": "a calculated one from the Open Quantum Materials Database"}, "ground_state": {"method": "r²SCAN", "program": "our DFT code", "energy_above_hull_meV_per_atom": 64, "magnetic_order": "none"}, "run_times": {"this_property": ["Our DFT code, r²SCAN single point with Bader charges (5 atoms, 972 k-points): 12 s on 4 vCPUs (AMD EPYC)."]}}